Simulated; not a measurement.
{"material": "amorphous In₇₁Sn₁₈Mg₆Ga₅ oxide", "family": "amorphous oxide semiconductors", "design": {"base": "In", "second": "Mg", "second_percent": 6, "third": "Sn", "third_percent": 18, "fourth": "Ga", "fourth_percent": 5}, "nominal_atomic_percent": {"Ga": 1.95, "In": 27.73, "Mg": 2.34, "O": 60.94, "Sn": 7.03}, "method": "One cell of this glass, which learned potentials quenched from the melt and DFT then relaxed. One cell's values scatter about the glass's. Springs kept the hot anions from pairing. So fast a quench leaves more disorder than a real glass has, and the composition may really crystallise or unmix. VASP then calculated the cells in r²SCAN+rVV10 at one k-point, without spin. A cell counts as relaxed if no force is over 0.15 eV/Å. A learned potential proposes how the ions follow a strain or a field, and directions in which it slides are pinned. That can leave one cell's modulus a fifth too high. The moduli are Voigt's averages, an upper bound. Neighbours are counted within 1.32 times the cation's usual distance to its three nearest anions, and their means are over the cations. The mean bond length averages each kind of bond's median. The formation energy is from the elements' crystals and molecules, whose runs had their own cutoff and k-meshes, with no correction. The electrons' responses are plain r²SCAN's. The spectrum is of independent electrons on a finer mesh, with the empty bands raised by HSE06's shift. Tauc's line is fitted where α is 30,000 to 200,000 per cm, and no gap is given where it ends well below the cells' lowest transitions. The index is at 633 nm, from ε∞ in a finite field, with that spectrum's dispersion.", "check_against_measurements": {"summary": "Against measurements on dense films and bulk glasses of oxides and oxynitrides, this method's mean error, and its root-mean-square error in a change, were: density 1% low and 5% (45 cases); Young's modulus 18% low and 21% (29 cases); index 1% high and 3% (34 cases); dielectric constant κ 3% low and 37% (76 cases); Tauc gap 13% low and 23% (31 cases, and 1 with no value). Over amorphous materials of all sorts, they were 1% high and 2% for 50 bond lengths, and 1% high and 13% for 53 coordination numbers. No formation energy or thermal conductivity was compared.", "properties": {"density": {"bar": "met", "least_change_taken_as_resolved": "12%"}, "Young's modulus": {"bar": "missed, with an error in a change of 21% (23% among films), against a bar of 11% and 64% for predicting no change", "least_change_taken_as_resolved": "26%"}, "refractive index": {"bar": "missed, with an error in a change of 4.1% among films, against a bar of 3.5% and 19% for predicting no change", "least_change_taken_as_resolved": "7%"}, "dielectric constant κ": {"bar": "missed, with an error in a change of 37% (45% among films), against a bar of 15% and 90% for predicting no change", "least_change_taken_as_resolved": "57%"}, "mean bond length": {"bar": "missed, with an error in a change of 2.7% among films, against a bar of 2% and 22% for predicting no change", "least_change_taken_as_resolved": "4%"}, "mean coordination number": {"bar": "missed, with an error in a change of 13% (15% among films), against a bar of 10% and 69% for predicting no change", "least_change_taken_as_resolved": "17%"}}}, "atoms_in_the_cell": {"Ga": 2, "In": 28, "Mg": 2, "O": 61, "Sn": 7}, "density_g_per_cm3": 6.829, "youngs_modulus_gpa": 128.017, "mean_coordination": 5.795, "mean_bond_length_angstrom": 2.131, "formation_energy_ev_per_atom": -1.828, "bulk_modulus_gpa": 108.737, "shear_modulus_gpa": 49.095, "failures": [], "structure_from_the_learned_potential": {"cubic_cell_side_angstrom": 10.877, "positions_angstrom": {"Ga": [[2.564, 7.854, 5.76], [8.332, 3.56, 10.806]], "In": [[10.578, 6.389, 0.896], [2.854, 1.48, 1.701], [7.878, 5.328, 3.231], [8.587, 0.196, 4.781], [8.315, 3.29, 5.818], [5.552, 10.39, 2.423], [5.334, 2.637, 3.468], [0.964, 7.281, 8.858], [7.218, 5.849, 7.971], [1.99, 5.612, 3.924], [5.421, 3.365, 10.862], [7.286, 6.164, 0.182], [3.551, 5.34, 8.133], [2.084, 8.904, 2.326], [10.37, 5.968, 6.271], [8.802, 8.764, 8.861], [5.147, 2.507, 7.266], [10.292, 8.297, 4.237], [2.537, 4.685, 0.71], [5.854, 9.47, 7.378], [7.177, 8.124, 4.89], [8.883, 8.963, 1.406], [10.692, 4.209, 9.025], [5.883, 0.212, 10.262], [0.596, 10.605, 7.068], [0.546, 10.264, 10.543], [1.777, 3.054, 6.27], [2.533, 2.024, 9.215]], "Mg": [[0.752, 0.457, 3.972], [3.021, 9.325, 8.443]], "O": [[9.423, 1.514, 6.325], [5.538, 4.796, 7.178], [1.558, 8.671, 7.245], [4.219, 3.168, 5.286], [9.49, 2.897, 1.378], [9.814, 1.224, 3.362], [8.599, 6.839, 1.747], [0.78, 4.236, 4.966], [1.045, 5.663, 10.328], [7.35, 10.547, 8.776], [4.648, 0.679, 0.953], [2.954, 7.558, 3.842], [4.011, 4.743, 10.115], [7.156, 10.211, 1.053], [6.466, 7.48, 6.786], [9.656, 10.812, 0.706], [7.336, 7.401, 9.399], [6.658, 3.918, 4.589], [5.576, 7.105, 0.88], [1.938, 2.702, 0.186], [9.266, 2.612, 9.434], [3.887, 9.093, 6.351], [5.523, 8.827, 3.734], [4.238, 3.205, 1.751], [9.247, 4.003, 4.058], [1.964, 8.648, 10.252], [0.798, 4.917, 2.231], [8.542, 9.292, 3.476], [4.02, 8.973, 1.561], [7.437, 9.906, 6.018], [10.076, 8.338, 10.546], [4.011, 5.228, 3.437], [2.126, 9.936, 4.187], [3.243, 3.325, 7.71], [7.174, 1.979, 0.213], [10.005, 10.561, 8.567], [7.037, 1.162, 3.227], [3.003, 6.673, 1.303], [1.038, 5.431, 7.698], [8.912, 4.767, 7.19], [4.862, 0.508, 6.7], [8.91, 6.764, 4.784], [0.158, 8.053, 2.272], [1.884, 0.98, 5.907], [10.504, 10.117, 5.241], [1.879, 0.075, 8.887], [7.179, 2.317, 7.31], [9.967, 7.443, 7.795], [0.868, 7.062, 5.113], [4.239, 0.803, 3.611], [1.505, 10.739, 1.491], [4.792, 1.889, 9.353], [3.345, 6.082, 6.06], [9.354, 5.145, 10.48], [1.517, 2.161, 3.233], [4.793, 9.44, 9.381], [6.903, 4.494, 9.715], [0.746, 2.586, 8.067], [7.11, 4.434, 1.457], [3.457, 7.245, 8.819], [6.181, 6.396, 3.997]], "Sn": [[3.564, 10.82, 5.285], [3.934, 7.857, 10.694], [4.642, 7.174, 2.729], [8.628, 1.208, 8.202], [10.726, 3.194, 2.993], [4.995, 5.107, 5.233], [8.422, 1.169, 1.676]]}}, "structure_relaxed_by_dft": {"cubic_cell_side_angstrom": 10.82, "positions_angstrom": {"Ga": [[2.52, 7.852, 5.749], [8.299, 3.544, 10.746]], "In": [[10.519, 6.346, 0.885], [2.824, 1.482, 1.701], [7.84, 5.295, 3.207], [8.546, 0.167, 4.784], [8.255, 3.254, 5.806], [5.521, 10.39, 2.444], [5.259, 2.72, 3.432], [0.916, 7.266, 8.839], [7.194, 5.792, 7.912], [2.007, 5.589, 3.9], [5.374, 3.339, 10.758], [7.245, 6.134, 0.156], [3.449, 5.321, 8.087], [2.08, 8.798, 2.292], [10.356, 5.872, 6.208], [8.755, 8.724, 8.729], [5.114, 2.468, 7.208], [10.218, 8.241, 4.224], [2.524, 4.653, 0.719], [5.843, 9.372, 7.346], [7.148, 8.074, 4.875], [8.825, 8.913, 1.38], [10.637, 4.165, 8.919], [5.842, 0.2, 10.209], [0.601, 10.62, 6.99], [0.537, 10.239, 10.511], [1.895, 2.984, 6.101], [2.465, 2.024, 9.133]], "Mg": [[0.728, 0.327, 3.658], [2.984, 9.293, 8.4]], "O": [[9.359, 1.48, 6.291], [5.495, 4.744, 7.172], [1.491, 8.652, 7.23], [4.139, 3.203, 5.254], [9.437, 2.913, 1.394], [9.741, 1.205, 3.322], [8.541, 6.802, 1.729], [0.773, 4.235, 4.951], [1.045, 5.621, 10.274], [7.311, 10.487, 8.755], [4.595, 0.691, 0.933], [2.971, 7.518, 3.84], [3.98, 4.752, 10.058], [7.1, 10.152, 1.064], [6.33, 7.342, 6.687], [9.593, 10.77, 0.696], [7.273, 7.381, 9.304], [6.601, 3.937, 4.6], [5.542, 7.052, 0.872], [1.868, 2.672, 0.18], [9.273, 2.564, 9.423], [3.851, 9.06, 6.412], [5.437, 8.888, 3.846], [4.158, 3.238, 1.698], [9.183, 3.967, 4.066], [1.946, 8.618, 10.301], [0.79, 4.887, 2.231], [8.456, 9.239, 3.461], [4.036, 8.945, 1.573], [7.606, 9.714, 6.146], [10.019, 8.289, 10.448], [4.038, 5.199, 3.433], [2.148, 9.853, 4.181], [3.226, 3.306, 7.673], [7.129, 1.963, 0.201], [9.966, 10.505, 8.503], [6.979, 1.197, 3.244], [2.96, 6.661, 1.328], [1.078, 5.425, 7.669], [8.906, 4.702, 7.181], [5.087, 0.485, 6.481], [8.863, 6.687, 4.758], [0.126, 8.02, 2.251], [2.115, 0.923, 6.062], [10.503, 10.094, 5.136], [1.849, 0.071, 8.906], [7.152, 2.354, 7.349], [9.88, 7.339, 7.722], [0.865, 7.036, 5.071], [4.176, 0.879, 3.551], [1.421, 10.693, 1.611], [4.749, 1.844, 9.273], [3.31, 6.075, 6.033], [9.299, 5.14, 10.392], [1.511, 2.141, 3.298], [4.768, 9.373, 9.333], [6.866, 4.46, 9.65], [0.727, 2.555, 7.897], [7.04, 4.402, 1.462], [3.377, 7.231, 8.782], [6.169, 6.415, 3.931]], "Sn": [[3.643, 10.713, 5.213], [3.907, 7.82, 10.64], [4.642, 7.167, 2.726], [8.583, 1.194, 8.183], [10.666, 3.176, 3.016], [4.989, 5.158, 5.256], [8.36, 1.181, 1.681]]}}, "run_times": ["melt and quench on the learned potential PET-MAD-S 1.6 (with VASP's single points, to correct its pressure), 6 runs (100 to 102 atoms): 2,207 to 5,794 s each on 16 vCPUs (AMD EPYC, Intel Xeon).", "r²SCAN+rVV10 relaxation in VASP, 6 runs (100 to 102 atoms): 1,021 to 10,363 s each on 16 vCPUs (AMD EPYC, Intel Xeon).", "r²SCAN response to a field in VASP, 4 runs (100 to 102 atoms): 2,265 to 3,856 s each on 16 vCPUs (AMD EPYC, Intel Xeon).", "r²SCAN+rVV10 force constants in VASP, 4 runs (100 to 102 atoms): 1,787 to 2,551 s each on 16 vCPUs (AMD EPYC, Intel Xeon).", "r²SCAN+rVV10 elastic constants in VASP, 6 runs (100 to 102 atoms): 2,502 to 3,395 s each on 16 vCPUs (AMD EPYC, Intel Xeon).", "HSE06 levels in VASP, 4 runs (100 to 102 atoms): 318 to 416 s each on 16 vCPUs (AMD EPYC, Intel Xeon).", "r²SCAN optical spectrum in VASP, 4 runs (100 to 102 atoms): 1,777 to 2,842 s each on 16 vCPUs (AMD EPYC)."]}